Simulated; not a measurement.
{"formula": "CoNi6Pd", "space_group": "P4/mmm", "property": "Bader charges", "method": {"name": "r²SCAN, with Bader's analysis of the density", "program": "our DFT code", "known_error": "In our tests on over 100 crystals, our DFT code's and VASP's mean charges of an element differed by 0.01 e in the median, and by about 0.3 e at most, in perchlorates, where our DFT code's match a calculation with all the electrons."}, "notes": ["Sites are numbered by element in the order of the structure's list, and are given only where an element's atoms differ by 0.05 e or more.", "A Bader charge is not an oxidation state: in a salt it's usually smaller, and in an alloy it also counts how the atoms share the space.", "Our own script averages the atoms' charges, and gives any maximum of the density on a bond between two like atoms of a non-metal or metalloid to those atoms.", "Electrons between the atoms, as in an electride, count as an atom's unless the density has a maximum there.", "The remaining notes are on the crystal's structure and ground state.", "r²SCAN puts the magnetic metals Cr, Fe and Co too low in energy beside many of their compounds, so one that has been made can seem unstable, most of all where that element is among its competing phases.", "r²SCAN can give a metal moments that are too large, or that the real one lacks, and can choose the wrong order."], "values": {"mean_charges_e": {"Co": 0.24, "Ni": 0.03, "Pd": -0.39}, "charges_of_unlike_sites_e": {"Ni1": -0.07, "Ni2": 0.12, "Ni3": 0.03}, "mean_basin_volumes_Å3": {"Co": 10.3, "Ni": 10.7, "Pd": 14.6}}, "structure": {"cell": {"a": 3.571, "c": 7.003}, "sites": [["Co", "1a", 0, 0, 0], ["Ni", "1c", 0.5, 0.5, 0], ["Ni", "1d", 0.5, 0.5, 0.5], ["Ni", "4i", 0, 0.5, 0.2369], ["Pd", "1b", 0, 0, 0.5]], "relaxed_in": "r²SCAN", "starting_structure": "a calculated one from the Alexandria database"}, "ground_state": {"method": "r²SCAN", "program": "our DFT code", "energy_above_hull_meV_per_atom": 29, "magnetic_order": "ferromagnetic"}, "run_times": {"this_property": ["Our DFT code, r²SCAN single point with Bader charges (8 atoms, 968 k-points, spin-polarised): 87 s on 4 vCPUs (AMD EPYC)."]}}